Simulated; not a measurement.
{"formula": "Sr2RhSbO6", "space_group": "P2_1/c", "property": "point defect", "of": {"defect": "Sr vacancy"}, "method": {"name": "HSE06 supercell at one k-point, with the atoms held where r²SCAN left them after a search in PBEsol, and corrected for its size", "program": "VASP 6.6.1, with our DFT code for the band gap and the permittivities, and pydefect 0.10.1 for the correction"}, "notes": ["Charges from +2 to −2 were calculated, in a supercell of 80 atoms whose images lie 11.2 Å apart. There, at one mean-value k-point, away from Γ, VASP relaxed 37 defect structures with PBEsol, and then, with r²SCAN, the best at each charge that the defect held. A relaxation stops, often at its first step in the second functional, once it is predicted to gain under 4 meV more in the first or 8 meV in the second, and that gain is counted. One that runs out of steps may have up to 50 meV left. The size correction (after Kumagai and Oba) uses a static permittivity of 14.4 to 15.7 by axis.", "At a charge of 0 or above, the vacancy's holes can bond the anions around it in many ways. So further starting structures brought those anions together, or moved one towards the empty site. The most promising new structures, if any, were also relaxed in r²SCAN, and count where it finds them clearly lower. A still lower one isn't ruled out."], "caution": "Some of these results are doubtful; see the notes after them.", "structure": {"cell": {"a": 5.649, "b": 5.61, "c": 9.743, "beta": 125.35}, "sites": [["Sr", "4e", 0.2438, 0.0292, 0.7491], ["Rh", "2a", 0, 0, 0], ["Sb", "2d", 0.5, 0, 0.5], ["O", "4e", 0.1867, 0.2125, 0.464], ["O", "4e", 0.253, 0.7211, 0.464], ["O", "4e", 0.3238, 0.0086, 0.255]], "relaxed_in": "r²SCAN", "starting_structure": "a calculated one from the Alexandria database"}, "values": {"host_band_gap_eV": 2.03, "stable_charges": [0, -1, -2], "further_charges_may_be_stable": true, "transition_levels": [{"charges": "0/-1", "above_valence_band_eV": null, "below_conduction_band_eV": null}, {"charges": "-1/-2", "above_valence_band_eV": null, "below_conduction_band_eV": null}]}, "ground_state": {"method": "r²SCAN", "program": "our DFT code", "energy_above_hull_meV_per_atom": 19, "magnetic_order": "none"}, "notes_on_the_results": {"notes": ["VASP then ran HSE06 on two of the defect's structures and on the perfect cell, with the atoms held. Those are the states that were stable in r²SCAN or might become so, and the hybrid hasn't tested any other charge. The valence-band top is the perfect cell's highest level, moved by r²SCAN's step from its k-point to the true top, and the gap of 2.0 eV is HSE06's by our DFT code. These values leave out spin–orbit coupling, which narrows the ground state's gap by 0.04 eV.", "A carrier is widely spread in the hybrid. In so small a cell its exchange with itself and the size correction then make its level too deep, so that isn't settled. In our tests such acceptors came out 0.15 to 0.35 eV deeper than measured.", "As the Fermi level rises through the gap, the defect's charge goes from 0 to −1, then −2. (0/−1) isn't settled: at a charge of 0, a further hole may well be held like the one before it, but this method can't show by how much. (−1/−2) isn't settled, and came out 0.39 eV above the valence-band top and 1.64 eV below the conduction-band bottom. It isn't known whether the defect can turn positive.", "Counting from the valence-band top, the study from r²SCAN's energies, in the same gap, has (0/−1) not settled; (−1/−2) not settled. Not all of that study's levels are settled.", "At a charge of −2, its 8 nearest O (at first 2.47 to 2.80 Å away) move by up to 0.2 Å outwards. At a charge of −1, with one unpaired electron and 34% of the atoms' spin on three Rh, its 8 nearest O (at first 2.47 to 2.80 Å away) move by up to 0.2 Å outwards.", "At a charge of −1 a carrier has a wide orbital, which in so small a cell gains up to 0.13 eV too much by exchange with itself, so it may be bound that much less.", "The remaining notes are on the crystal's structure and ground state.", "In our tests on compounds of Rh, Ir, Pd, Pt or Au with oxygen or a halogen, so narrow a gap in r²SCAN was typically 45 to 65% narrower than HSE06's, which may itself be too wide."], "on_the_method": {"known_error": "This sort of defect wasn't checked systematically, but donors' levels deeper than 0.1 eV were 0.3 eV from measured ones on average, and anion vacancies' 0.5 eV."}}, "run_times": {"this_property": ["Our DFT code, r²SCAN single point (20 atoms, 36 k-points): 11 s on 4 vCPUs (Intel Xeon).", "Our DFT code, HSE06 single point with band energies (20 atoms, 75 k-points, bands at 1 k-point): 3.1 min on 16 vCPUs (Intel Xeon).", "Our DFT code, r²SCAN single point with band energies (20 atoms, 80 k-points, bands at 4 k-points): 16 s on 4 vCPUs (Intel Xeon).", "Our DFT code, r²SCAN DFPT Γ-point phonons, permittivity and Born charges with their ground state (20 atoms, 96 k-points, further k-points of its own for the field's response): 2.6 min on 16 vCPUs (Intel Xeon).", "pydefect, finite-size charge corrections, 17 runs: 2 to 3 s each on 4 vCPUs, summing to 40 s.", "Its runs, timed or not, include those on the perfect crystal, and the semilocal search for the defect's structures."]}}